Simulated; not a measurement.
{"formula": "Li2CaNpSe4", "space_group": "P2/m", "property": "magnetic ground state among collinear orders", "method": {"name": "r²SCAN", "program": "dft", "known_error": "On compounds of Ce, Yb and the actinides in our tests, it told rightly whether a magnet has a net moment or is an antiferromagnet in 29 of 41, and gave moments to 30 of 43 that have no magnetic order."}, "notes": ["The moments are spins alone, and a site's is that within a sphere whose radius is about 0.4 of its atom's shortest bond.", "A label such as Se1 counts that element's sites, in the structure's order.", "The values with spin–orbit coupling rest on a further run, with no atom moved and the spins started along c. All the others leave it out. A small change in an actinide's spin doesn't show that the coupling matters little.", "A partly filled 5f shell has several states in r²SCAN, and a calculation can end in one that is up to 0.1 eV per atom above the lowest, with another gap and another ranking of the magnetic orders.", "The moments on neptunium are the spins alone, without the orbital moment, which opposes the spin and is usually as large or larger. The real moments on neptunium, and their order, may be quite different, or they may vanish.", "r²SCAN puts the filled 5f levels of neptunium too high and the empty ones too low, so the real gap may be much wider than r²SCAN's.", "With spin–orbit coupling a gap in r²SCAN is usually too narrow, so it needn't be nearer the real one than the gap without."], "caution": "Some of these results are doubtful; see the notes after them.", "structure": {"cell": {"a": 6.864, "b": 4.129, "c": 7.107, "beta": 109.56}, "sites": [["Li", "1a", 0, 0, 0], ["Li", "1f", 0, 0.5, 0.5], ["Ca", "1e", 0.5, 0.5, 0], ["Np", "1g", 0.5, 0, 0.5], ["Se", "2m", 0.2493, 0, 0.7375], ["Se", "2n", 0.2464, 0.5, 0.2581]], "relaxed_in": "r²SCAN", "starting_structure": "a calculated one from the Alexandria database"}, "values": {"magnetic_order": "antiferromagnetic", "kind_of_order_is_decided_in_this_method": true, "net_moment_μB_per_formula_unit": 0.0, "site_moments_μB": {"Np": [3.06, -3.06], "Se1": [0.05, -0.05], "Se2": [0.05, -0.05]}, "with_spin_orbit": {"sizes_of_spin_moments_μB": {"Np": 2.89}}, "without_it_on_the_same_k_points": {"sizes_of_spin_moments_μB": {"Np": 3.06}}, "list_of_orders": [{"order": "the ground state's order (spins opposed in none of the Np–Np pairs at 4.13 Å, all at 6.86 Å and all at 7.11 Å)", "energy_meV_per_magnetic_atom": -3.2}, {"order": "spins opposed in none of the Np–Np pairs at 4.13 Å, all at 6.86 Å and none at 7.11 Å", "energy_meV_per_magnetic_atom": -2.4}, {"order": "spins opposed in none of the Np–Np pairs at 4.13 Å, none at 6.86 Å and all at 7.11 Å", "energy_meV_per_magnetic_atom": -1.5}, {"order": "spins opposed in all of the Np–Np pairs at 4.13 Å, none at 6.86 Å and none at 7.11 Å", "energy_meV_per_magnetic_atom": -0.2}, {"order": "parallel spins", "energy_meV_per_magnetic_atom": 0}]}, "ground_state": {"method": "r²SCAN", "program": "dft", "energy_above_hull_meV_per_atom": 14}, "notes_on_the_results": {"notes": ["By their coarse meshes of k-points, the list's energies can be several meV off.", "Spins are parallel out to 4.13 Å, and opposed in all of the Np–Np pairs at 6.86 Å and in all at 7.11 Å. The spins form alternating (1 0 −1) layers, 5.7 Å apart.", "This is the lowest state found from eight collinear starts. The list's distances and energies, per Np, are from rougher runs with fewer k-points, on the structure relaxed from parallel spins. With the full k-points, and relaxed only where that promised a gain, this state lies 3.1 meV per Np below parallel spins. Relaxing this order promised next to no gain, so its structure is the one to which the parallel start relaxed. The list leaves out further states, from 0.0 up."]}}